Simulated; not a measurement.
{"formula": "BiSe2", "space_group": "C2/m", "property": "phonon spectrum", "method": {"name": "harmonic phonons by finite displacements in r²SCAN+rVV10", "program": "The DFT code for the forces and phonopy 4.13 for the interpolation, with our own scripts for the force constants and sums", "known_error": "In our tests of r²SCAN on insulators without moments, the highest optical frequency at Γ, without any longitudinal shift, was typically 1.3% from the measured one (91 crystals) and the entropy at 298 K 1.2% (62), with nine in ten within about 6 and 4%, but one soft polar mode was 30% too low."}, "notes": ["The force constants are from frozen waves at 6 distinct wavevectors, on a superlattice that is at least 8 Å across.", "The LO–TO splitting is from Born charges and ε∞ found by perturbation theory with r²SCAN.", "The sums over the modes are given whether or not the crystal survives to each temperature, and leave out anharmonicity and thermal expansion.", "An instability between the calculated wavevectors could be missed, as could a weak one to a uniform strain.", "The Debye temperature is that of a Debye spectrum with the same mean frequency, and can lie far from the usual one, which rests on the sound waves.", "The dispersion's lines are in the reciprocal axes of the conventional cell, and run from Γ up to the wave that doubles the primitive cell. A point with * is interpolated, which is least sure for the lowest branches, and can make a real mode imaginary. At ζ = 0 the longitudinal modes have their shift for that direction. On a superlattice under 10 Å across, a low mode with * can be off by half or more, as one was in our test of HfVGe.", "Wavevectors q are in the reciprocal axes of the conventional cell.", "The vibrations are calculated without spin–orbit coupling, which can shift them with such heavy atoms.", "The remaining notes are on the crystal's structure and ground state.", "A crystal with this formula and space group has been made, but this one began from another, predicted structure, and needn't have the same arrangement of atoms.", "The ground state's two gaps alone don't show whether spin–orbit coupling has inverted the bands.", "Without spin–orbit coupling, the gap in r²SCAN+rVV10 of a compound of Pb, Bi or Po can be far wider than the real one, as it is in PbTe and Bi₂Te₃.", "With spin–orbit coupling a gap in r²SCAN+rVV10 is usually too narrow, unless the bands are inverted, so it needn't be nearer the real one than the gap without."], "caution": "Some of these results are doubtful; see the notes after them.", "values": {"has_imaginary_modes": false, "highest_frequency_cm-1": 268, "optical_frequencies_at_gamma_cm-1": [39, 55, 60, 67, 78, 103, 119, 121, 128, 132, 137, 146, 170, 192, 268], "frequencies_at_zone_boundary_cm-1": {"q = (1, 0, 1/2)": [22, 25, 29, 54, 60, 66, 66, 84, 105, 120, 121, 130, 133, 139, 151, 196, 204, 267], "q = (0, 0, 1/2)": [24, 25, 35, 39, 56, 68, 73, 94, 96, 117, 124, 126, 131, 147, 152, 171, 192, 267], "q = (1, 0, 0)": [26, 27, 32, 42, 71, 72, 85, 92, 96, 118, 122, 123, 137, 141, 152, 196, 202, 266], "q = (1/2, 1/2, 1/2)": [35, 48, 54, 56, 60, 69, 73, 95, 108, 117, 121, 128, 132, 135, 139, 183, 196, 265], "q = (1/2, 1/2, 0)": [39, 43, 51, 54, 59, 60, 84, 93, 108, 114, 122, 124, 130, 134, 145, 183, 196, 265]}, "dispersion_cm-1": {"(ζ, 0, 0)": {"ζ = 0": [0, 0, 0, 39, 59, 60, 67, 78, 103, 119, 123, 128, 132, 140, 146, 191, 193, 268], "ζ = 1/4*": [13, 14, 22, 37, 56, 64, 71, 76, 102, 120, 125, 127, 130, 139, 148, 187, 198, 268], "ζ = 1/2*": [19, 25, 34, 38, 58, 73, 75, 78, 101, 120, 125, 127, 131, 138, 151, 188, 201, 267], "ζ = 3/4*": [22, 30, 31, 43, 66, 72, 83, 86, 98, 119, 123, 124, 136, 140, 152, 193, 202, 266], "ζ = 1": [26, 27, 32, 42, 71, 72, 85, 92, 96, 118, 122, 123, 137, 141, 152, 196, 202, 266]}, "(0, ζ, 0)": {"ζ = 0": [0, 0, 0, 39, 55, 67, 78, 103, 119, 121, 128, 132, 137, 141, 146, 170, 191, 268], "ζ = 1/4*": [25, 31, 56, 59, 59, 67, 72, 102, 106, 118, 123, 130, 130, 134, 149, 173, 193, 267], "ζ = 1/2*": [38, 45, 47, 57, 67, 67, 74, 99, 105, 113, 120, 127, 129, 134, 146, 183, 196, 265], "ζ = 3/4*": [37, 43, 53, 64, 65, 71, 77, 108, 108, 113, 115, 126, 133, 134, 141, 192, 199, 265], "ζ = 1": [26, 27, 32, 42, 71, 72, 85, 92, 96, 118, 122, 123, 137, 141, 152, 196, 202, 266]}, "(0, 0, ζ)": {"ζ = 0": [0, 0, 0, 39, 60, 61, 67, 78, 103, 119, 128, 132, 135, 146, 151, 171, 191, 268], "ζ = 1/8*": [7, 11, 17, 38, 59, 64, 69, 77, 102, 120, 127, 131, 135, 147, 151, 171, 192, 268], "ζ = 1/4*": [14, 19, 32, 37, 54, 71, 75, 75, 100, 120, 127, 128, 133, 147, 151, 171, 192, 267], "ζ = 3/8*": [20, 24, 36, 40, 52, 71, 73, 87, 98, 119, 125, 126, 132, 147, 152, 171, 192, 267], "ζ = 1/2": [24, 25, 35, 39, 56, 68, 73, 94, 96, 117, 124, 126, 131, 147, 152, 171, 192, 267]}}, "density_of_states": {"bin_width_cm-1": 20, "percent_of_modes": [1, 9, 14, 15, 4, 14, 21, 6, 1, 9, 1, 0, 0, 6]}, "mean_frequency_cm-1": 111, "mean_frequency_by_element_cm-1": {"Bi": 73, "Se": 130}, "debye_temperature_of_the_mean_frequency_K": 213, "widest_gap_cm-1": 61, "branch_groups": [{"branches": 15, "range_cm-1": [0, 153], "kinetic_energy_percent": {"Se": 62, "Bi": 38}}, {"branches": 2, "range_cm-1": [170, 204], "kinetic_energy_percent": {"Se": 81, "Bi": 19}}, {"branches": 1, "range_cm-1": [265, 268], "kinetic_energy_percent": {"Se": 100}}], "zero_point_energy_meV_per_atom": 20.6, "vibrational_free_energy_meV_per_atom": {"50 K": 19, "100 K": 11, "200 K": -18, "298 K": -59, "600 K": -230, "1000 K": -515}, "vibrational_entropy_J_per_K_mol_atoms": {"50 K": 8.8, "100 K": 20.2, "200 K": 35.4, "298 K": 44.9, "600 K": 62.1, "1000 K": 74.7}, "isochoric_heat_capacity_J_per_K_mol_atoms": {"50 K": 12.7, "100 K": 19.8, "200 K": 23.4, "298 K": 24.2, "600 K": 24.8, "1000 K": 24.9}, "isochoric_specific_heat_at_298_K_J_per_g_K": 0.198, "mean_on_site_force_constant_N_per_m": {"Bi": 88, "Se": 94}, "rms_displacement_along_one_axis_at_298_K_Å": {"Bi": 0.127, "Se": 0.117}, "rms_displacement_along_one_axis_at_0_K_Å": {"Bi": 0.039, "Se": 0.046}, "rms_displacement_by_axis_at_298_K_Å": {"Bi": {"a": 0.116, "b": 0.128, "c": 0.129}, "Se": {"a": 0.125, "b": 0.111, "c": 0.117}}}, "structure": {"cell": {"a": 10.944, "b": 4.174, "c": 9.276, "beta": 127.7}, "sites": [["Bi", "4i", 0.0419, 0, 0.3251], ["Se", "4i", 0.3126, 0, 0.3795], ["Se", "4i", 0.4181, 0, 0.0426]], "relaxed_in": "r²SCAN+rVV10", "starting_structure": "a calculated one from the Alexandria database"}, "ground_state": {"method": "r²SCAN+rVV10", "program": "dft", "energy_above_hull_meV_per_atom": 41, "magnetic_order": "none"}, "notes_on_the_results": {"notes": ["The optical frequencies at Γ are without the shift of the longitudinal modes, which takes none above the highest.", "The zone's boundary is listed only where a wave doubles the cell. The softest mode there has 79% of its kinetic energy on Bi and 21% on Se, and moves the atoms mostly along b. Bi moves furthest.", "The displacements are rough, since they rest on long waves that slide layers, chains or molecules past one another.", "The remaining notes are on the crystal's structure and ground state.", "Another structure of this formula, one from the Materials Project in space group C2/m too but with its atoms arranged differently, lies 26 meV per atom below the crystal."]}, "run_times": {"this_property": ["r²SCAN+rVV10 single point (6 atoms, 384 k-points): 21 s on 4 vCPUs (AMD EPYC).", "r²SCAN+rVV10 single point, 48 runs: from 13 s (6 atoms, 384 k-points) to 33 s (12 atoms, 192 k-points) on 16 vCPUs (AMD EPYC), summing to 20 min.", "r²SCAN DFPT permittivity and Born charges with their ground state (6 atoms, 240 k-points, further k-points of its own for the field's response): 63 s on 16 vCPUs (AMD EPYC).", "phonopy, phonon spectrum and thermal properties from given force constants (6 atoms): 3 s on 4 vCPUs (AMD EPYC).", "phonopy, phonon density of states from given force constants (6 atoms): 2 s on 4 vCPUs (AMD EPYC).", "phonopy, phonon dispersion from given force constants (6 atoms): 2 s on 4 vCPUs (AMD EPYC).", "Together these used 5.7 vCPU-hours."]}}